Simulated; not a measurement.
{"film": "amorphous In–Zn oxide (In:Zn = 2:1)", "defect": "one added H", "series": "Added H atoms in amorphous In–Zn oxide (In:Zn = 2:1), from site to site", "method": "Plane-wave PAW DFT in our DFT code, at the one k-point (¼, ¼, ¼) and at the film's own fixed lattice. r²SCAN found the structures, with the middle of a smooth cutoff at 330 eV in the searches and then at 540 eV. HSE06, DD-PBE0 and HISS are single points at those structures, at 510 eV. DD-PBE0 has 1/ε∞ = 0.246 of exact exchange, by the film's calculated ε∞, and HISS is a double range-separated hybrid. An even number of electrons was relaxed without spin, and then tested for a lower magnetic state in r²SCAN, but in the hybrids only at saddles with a narrow gap. \"HSE06, relaxed\" is no single point, but has each structure converged again in HSE06. At each charge DFT relaxed starting structures about the site, and for a full shell that stayed there a learned potential proposed more. The lowest form at the site was taken, which needn't be the lowest in the cell. Where hops were searched, it then settled, step by step, into any lower minimum that it reaches with its electrons kept, either over less than 0.2 eV or, if that minimum is no hop away, by a way no higher than its lowest hop. Values are for the settled form unless they say otherwise. H was searched throughout one sphere, of radius 3.5 Å about an O, so its forms lie at different places. At +1 it's a hydroxyl. At −1 it was searched as H⁻ on metal, and separately as a hydroxyl beside two electrons that metals trap within 4.2 Å of the H, and a level takes the lower of those in each method unless it says otherwise. That second search mostly began by drawing two metals together as the O between them made way. It had no learned potential, hops or settling, so how fast its form arises is unknown, and charge 0 wasn't started from it. A hop moves an O or H by over 1.5 Å to another site, or changes what an H is bonded to. It keeps any trapped electrons at every minimum and saddle on its way, and in r²SCAN has a barrier back of at least 0.15 eV. Its barrier is r²SCAN's highest saddle over the start, with no zero-point energy or correction for images. Where it has several, those within 0.1 eV of that one were tested too, and some lower ones, as where its prefactor is large. Its rate adds the waiting time over any of them that lengthens the wait by a quarter or more in some method. An untested one may still be the slowest. A rate is along that one way, and counts no time in any minimum but the start. A hop's end may fall further. A single hop may be undone, so these aren't the activation energies of diffusion. Climbing-image nudged elastic bands (NEBs) ran towards the likeliest neighbouring minima. A saddle was sought at each hump, and any that converged was relaxed down both sides, until saddles, or NEBs with no hump, joined the two ends, or a few rounds had run. The lowest hops found are given, with each sort of end in turn. Rates are from harmonic transition-state theory with quantum modes and no thermal expansion, times Skodje and Truhlar's tunnelling factor for a parabolic barrier. A prefactor is one saddle's rate divided by exp(−barrier/kT), so it includes the zero-point energy, which the barrier leaves out. Every method's rate has r²SCAN's prefactor, in which any other mode within 15 cm⁻¹ of zero counts as 15. The modes are the whole cell's, at the lower cutoff. Structures and charges are r²SCAN's. In, Ga and Zn count as bonded to O within 2.65, 2.35 and 2.5 Å, and to H within 2.45, 2.2 and 2.25. A bond to O is broken or made if it passes that by 0.15 Å on both sides. Coordinates are in Å from the O, the vacant site, the H or the middle of two H.", "film's_making": "The film is modelled by 8 cubic, periodic and stoichiometric cells of 168 atoms, with no surface and no hydrogen of their own. A learned potential cooled each from a melt, at 30 K/ps from 1,900 to 700 K, at no pressure. Most compositions were cooled more slowly, but those like this one then tend to crystallise. r²SCAN relaxed the cells to zero pressure, though a cube keeps a shear stress of about 1 GPa, and aged them: it put a vacancy (neutral, and +2) or a proton at each O, or a hydride beside each metal atom, relaxed, undid that and relaxed again, and kept any form that was over 0.04 eV lower with no O–O or metal–metal bond. A wider search can still find lower ones. A sputtered or ALD film isn't made so, and its structure may differ.", "known_errors": "At 34 sites r²SCAN's search was repeated with twice the effort and another seed. Of their 50 lowest barriers, 37 stayed within 0.05 eV. The rest moved by a median of 24%, and three several-fold, mostly as the defect began in another form. At the full cutoff and with opposite finite differences, 12 hops' r²SCAN prefactors moved by 0.08 of a decade (root mean square; 20%), but the harmonic approximation itself wasn't tested. Converged again in cells eight times as large, in r²SCAN at the lower cutoff, 61 barriers moved by 0.10 eV (root mean square; 12% of their mean), and most where the defect rearranges the film widely. Nine more had saddles whose filled level lay over r²SCAN's conduction edge or within 0.3 eV of it, and at least four of those ionised. Even with their electrons kept at the defect, the nine fell by 25% on average (17% in HSE06 at those structures), and two by over 75%. At the same structures, 31 r²SCAN barriers differed in VASP by 0.05 eV (root mean square; 6%). Against the RPA at the same structures, 36 barriers of defects with H were on average 12% lower in r²SCAN, and 7 to 8% in HSE06 and DD-PBE0, while HISS's scattered by 12%. For 24 of bare vacancies, the root mean square difference was 5% in HSE06 and DD-PBE0, 10% in r²SCAN and 14% in HISS. ", "lab_check": "We found no measurement of single hops in a film, or of H⁻'s, so only H⁺'s long-range diffusion was tested. For H⁺ in crystalline In₂O₃, HSE06's diffusivity at 450 °C was 6 times the measured one, within our bar of 30 times, but its activation energy was 44% (0.21 eV) too high, which misses our bar of 25%. In amorphous InGaZnO₄, HSE06's diffusivity (a geometric mean of eight cells) was off from four measured ones by a factor of 12 (from the logarithms' root mean square), within the bar of 30, being about 12 times too low at 100 °C and 19 times too high at 400. Its activation energy was 54% (0.44 eV) over the slope through those four, which misses the bar of 25%, and the other methods' were 46 to 68% over. The search was widened after the first comparison, in which HSE06 had a factor of 14 and 61%. The four are from one study, by way of a later paper's figure, of films rich in H whose ratio we took to be 1:1:1, and don't lie on one line: deuterium's slope up to 200 °C is 0.89 eV, and H's from 300 °C is 1.29. In crystalline ZnO, where we set no bar as measured slopes disagree, HSE06's diffusivity at 300 °C was about 85 times two measured ones, which traps may lower. Models of films' anneals and transistors' drift that were built on like calculations have missed their tests against measurements.", "cell": {"atoms": "In48 Zn24 O96", "side_Å": 12.98, "film's_density_g/cm³": 6.48}, "site": "cell 5, site 141, an O that was chosen at random, apart from its cell's others", "charges": [{"charge": "+1", "start": {"hydrogen_is": "a hydroxyl", "hydrogen": [{"nearest_O_Å": 0.986, "next_O_Å": 1.75, "between_those_O_Å": 2.73, "nearest_O's_metals": "In at 2.19 Å (6 O), In at 2.23 Å (5 O), In at 2.23 Å (5 O)", "Bader_charge_e": 0.6}]}, "search": "16 relaxations at neighbouring places, 33 NEBs and 36 saddles", "hops": [{"hop": "the proton moves to another O", "saddles_on_the_way": 2, "H_moves_Å": [3.4], "film's_change": {"furthest_move": "O by 1.10 Å", "move_over_0.5_Å": "3 O and 1 Zn", "bonds_broken": "1 In–O", "bonds_made": "1 Zn–O"}, "saddle": {"its_unstable_mode_moves_most": "H", "hydrogen": [{"nearest_O_Å": 0.983, "next_O_Å": 1.83, "between_those_O_Å": 2.69, "nearest_O's_metals": "In at 2.14 Å (5 O), In at 2.15 Å (5 O), In at 2.36 Å (6 O)", "Bader_charge_e": 0.58}], "atoms_within_3.5_Å_of_the_moving_H_xyz": "H 0.00 0.00 0.00; O 0.70 -0.69 0.05; O -0.83 1.34 0.92; O -0.89 0.36 -2.00; Zn -2.21 0.41 -0.21; In 1.73 0.58 1.42; In -0.48 -1.84 1.44; In 1.21 0.31 -2.03; O 1.63 1.71 -0.42; O -1.81 -1.59 -0.29; Zn 0.13 2.95 -0.25; O 1.01 -1.76 -2.41; O 1.29 -1.37 2.59; In -1.15 -1.77 -2.42", "imaginary_wavenumber_cm⁻¹": 67}, "end": {"hydrogen_is": "a hydroxyl", "hydrogen": [{"nearest_O_Å": 0.985, "next_O_Å": 1.71, "between_those_O_Å": 2.66, "nearest_O's_metals": "Zn at 1.93 Å (4 O), Zn at 2.07 Å (5 O), Zn at 2.45 Å (5 O)", "Bader_charge_e": 0.59}]}, "end_over_the_start_eV": {"r²SCAN": 0.25, "HSE06": 0.06, "DD-PBE0": 0.07, "HISS": -0.13}, "barrier_eV": {"r²SCAN": 0.77, "HSE06": 0.72, "DD-PBE0": 0.73, "HISS": 0.72}, "barrier's_range_across_methods": {"eV": 0.05, "percent_of_their_mean": 7}, "zero-point_change_eV": 0.01, "rates": {"100 °C": {"prefactor_THz": 1.3, "log10_of_the_rate_per_second": {"r²SCAN": 1.7, "HSE06": 2.4, "DD-PBE0": 2.3, "HISS": 2.4}, "range_in_decades": 0.7, "H's_rate_over_D's": 1.0}, "250 °C": {"prefactor_THz": 1.5, "log10_of_the_rate_per_second": {"r²SCAN": 4.7, "HSE06": 5.2, "DD-PBE0": 5.2, "HISS": 5.2}, "range_in_decades": 0.5, "H's_rate_over_D's": 1.0}, "400 °C": {"prefactor_THz": 1.6, "log10_of_the_rate_per_second": {"r²SCAN": 6.4, "HSE06": 6.8, "DD-PBE0": 6.8, "HISS": 6.8}, "range_in_decades": 0.4, "H's_rate_over_D's": 1.0}}}, {"hop": "the proton moves to another O", "saddles_on_the_way": 1, "H_moves_Å": [2.3], "film's_change": {"furthest_move": "Zn by 1.09 Å", "move_over_0.5_Å": "1 Zn and 2 O", "bonds_broken": "2 In–O and 1 Zn–O", "bonds_made": "2 In–O and 1 Zn–O"}, "saddle": {"its_unstable_mode_moves_most": "H", "hydrogen": [{"nearest_O_Å": 1.227, "next_O_Å": 1.25, "between_those_O_Å": 2.45, "nearest_O's_metals": "Zn at 2.16 Å (4 O), In at 2.17 Å (5 O), In at 2.18 Å (5 O), In at 2.61 Å (5 O)", "Bader_charge_e": 0.6}], "atoms_within_3.5_Å_of_the_moving_H_xyz": "H 0.00 0.00 0.00; O -1.15 -0.23 -0.35; O 1.02 0.32 0.65; In -1.52 1.29 1.14; In 1.14 -1.48 1.64; O 0.19 -2.59 -0.01; Zn -0.88 -2.06 -1.46; In -1.50 0.97 -2.14; O -1.23 2.47 -0.66; O -1.91 -0.58 2.33; Zn 2.77 1.22 0.92; Zn 2.06 1.11 -2.42; O -1.59 -1.03 -2.89; O 0.20 1.88 -2.91", "imaginary_wavenumber_cm⁻¹": 1093}, "end": {"hydrogen_is": "a hydroxyl", "hydrogen": [{"nearest_O_Å": 0.966, "next_O_Å": 2.62, "between_those_O_Å": 3.11, "nearest_O's_metals": "Zn at 2.03 Å (4 O), In at 2.14 Å (5 O)", "Bader_charge_e": 0.55}]}, "end_over_the_start_eV": {"r²SCAN": 0.26, "HSE06": 0.21, "DD-PBE0": 0.22, "HISS": 0.15}, "barrier_eV": {"r²SCAN": 0.89, "HSE06": 0.84, "DD-PBE0": 0.85, "HISS": 0.87}, "barrier's_range_across_methods": {"eV": 0.05, "percent_of_their_mean": 6}, "zero-point_change_eV": -0.13, "rates": {"100 °C": {"prefactor_THz": 7900.0, "log10_of_the_rate_per_second": {"r²SCAN": 3.9, "HSE06": 4.6, "DD-PBE0": 4.5, "HISS": 4.2}, "range_in_decades": 0.6, "H's_rate_over_D's": 6.0}, "250 °C": {"prefactor_THz": 1900.0, "log10_of_the_rate_per_second": {"r²SCAN": 6.7, "HSE06": 7.2, "DD-PBE0": 7.1, "HISS": 6.9}, "range_in_decades": 0.5, "H's_rate_over_D's": 3.3}, "400 °C": {"prefactor_THz": 990.0, "log10_of_the_rate_per_second": {"r²SCAN": 8.4, "HSE06": 8.7, "DD-PBE0": 8.7, "HISS": 8.5}, "range_in_decades": 0.4, "H's_rate_over_D's": 2.5}}}, {"hop": "the proton moves to another O", "saddles_on_the_way": 1, "H_moves_Å": [1.92], "film's_change": {"furthest_move": "Zn by 1.27 Å", "move_over_0.5_Å": "1 Zn, 1 In and 2 O", "bonds_broken": "2 In–O and 2 Zn–O", "bonds_made": "2 In–O and 1 Zn–O"}, "saddle": {"its_unstable_mode_moves_most": "H", "hydrogen": [{"nearest_O_Å": 0.991, "next_O_Å": 1.83, "between_those_O_Å": 2.64, "nearest_O's_metals": "Zn at 2.06 Å (4 O), Zn at 2.11 Å (4 O), In at 2.34 Å (6 O), In at 2.41 Å (6 O)", "Bader_charge_e": 0.6}], "atoms_within_3.5_Å_of_the_moving_H_xyz": "H 0.00 0.00 0.00; O 0.24 -0.95 0.12; O -1.55 0.94 -0.28; Zn -1.29 -0.82 -1.26; In 1.08 0.05 2.06; O 1.07 1.84 1.05; O -1.37 0.59 2.40; Zn 1.44 -2.38 -0.87; In -1.05 2.49 1.18; In -0.82 -2.58 1.55; In -3.08 0.24 1.14; O -1.76 0.20 -2.79; O 2.94 -0.80 1.34; O -2.68 -1.84 0.87; In -1.52 2.20 -2.05; O 2.79 -1.26 -1.61; O 0.25 -1.64 3.07", "imaginary_wavenumber_cm⁻¹": 182}, "end": {"hydrogen_is": "a hydroxyl", "hydrogen": [{"nearest_O_Å": 0.969, "next_O_Å": 2.47, "between_those_O_Å": 2.99, "nearest_O's_metals": "Zn at 1.97 Å (5 O), Zn at 2.04 Å (4 O), In at 2.32 Å (6 O)", "Bader_charge_e": 0.57}]}, "end_over_the_start_eV": {"r²SCAN": 0.87, "HSE06": 0.91, "DD-PBE0": 0.91, "HISS": 0.9}, "barrier_eV": {"r²SCAN": 1.06, "HSE06": 1.09, "DD-PBE0": 1.08, "HISS": 1.06}, "barrier's_range_across_methods": {"eV": 0.03, "percent_of_their_mean": 3}, "zero-point_change_eV": -0.03, "rates": {"100 °C": {"prefactor_THz": 23.0, "log10_of_the_rate_per_second": {"r²SCAN": -0.9, "HSE06": -1.3, "DD-PBE0": -1.3, "HISS": -0.9}, "range_in_decades": 0.4, "H's_rate_over_D's": 1.3}, "250 °C": {"prefactor_THz": 21.0, "log10_of_the_rate_per_second": {"r²SCAN": 3.1, "HSE06": 2.9, "DD-PBE0": 2.9, "HISS": 3.1}, "range_in_decades": 0.3, "H's_rate_over_D's": 1.2}, "400 °C": {"prefactor_THz": 21.0, "log10_of_the_rate_per_second": {"r²SCAN": 5.4, "HSE06": 5.2, "DD-PBE0": 5.2, "HISS": 5.4}, "range_in_decades": 0.2, "H's_rate_over_D's": 1.2}}}], "notes": ["At the start, relaxing in HSE06 led to another structure, with a move of 0.8 Å, so that has no value."]}, {"charge": "−1", "start": {"hydrogen_is": "H on metal", "hydrogen": [{"nearest_O_Å": 2.694, "its_metals": "Zn at 1.64 Å (4 O)", "Bader_charge_e": -0.45}]}, "search": "22 relaxations at neighbouring places, 14 NEBs and 17 saddles", "ionising": "It can give electrons to the conduction band, as it becomes a hydroxyl. In r²SCAN the lowest such way found has its top 0.75 eV over the start. That is only an upper bound, and has no rate, since the band lies well over its true edge at this k-point. That way is lower than any hop that was found at this charge, so in r²SCAN it would probably ionise first.", "hops": [{"hop": "H moves among the metals", "saddles_on_the_way": 1, "H_moves_Å": [3.7], "film's_change": {"furthest_move": "Zn by 0.67 Å", "move_over_0.5_Å": "2 Zn", "bonds_broken": "1 Zn–O"}, "saddle": {"its_unstable_mode_moves_most": "H", "hydrogen": [{"nearest_O_Å": 2.359, "its_metals": "Zn at 1.92 Å (4 O), In at 2.42 Å (5 O)", "Bader_charge_e": -0.47}], "atoms_within_3.5_Å_of_the_moving_H_xyz": "H 0.00 0.00 0.00; Zn 1.00 1.20 1.12; O 2.36 0.01 0.09; O -0.84 2.13 0.72; In -1.86 -0.84 -1.30; In 1.47 -2.00 -0.32; O -0.64 -2.47 -0.52; Zn 2.10 1.14 -1.50; O -2.64 -0.84 0.73; O -2.42 1.16 -1.44; In -1.03 2.64 -1.34; In -2.55 1.18 1.48; O 0.98 2.72 -1.63; Zn -1.98 -1.76 2.27; O 1.78 -2.39 1.82", "imaginary_wavenumber_cm⁻¹": 398}, "end": {"hydrogen_is": "H on metal", "hydrogen": [{"nearest_O_Å": 2.679, "its_metals": "Zn at 1.77 Å (3 O), In at 2.02 Å (5 O)", "Bader_charge_e": -0.5}]}, "end_over_the_start_eV": {"r²SCAN": -0.17, "HSE06": -0.13, "DD-PBE0": -0.13, "HISS": -0.07, "HSE06, relaxed": -0.12}, "barrier_eV": {"r²SCAN": 0.86, "HSE06": 0.88, "DD-PBE0": 0.88, "HISS": 1.01, "HSE06, relaxed": 0.87}, "barrier's_range_across_methods": {"eV": 0.15, "percent_of_their_mean": 17}, "zero-point_change_eV": -0.07, "rates": {"100 °C": {"prefactor_THz": 130.0, "log10_of_the_rate_per_second": {"r²SCAN": 2.5, "HSE06": 2.3, "DD-PBE0": 2.2, "HISS": 0.4, "HSE06, relaxed": 2.4}, "range_in_decades": 2.1, "H's_rate_over_D's": 1.8}, "250 °C": {"prefactor_THz": 93.0, "log10_of_the_rate_per_second": {"r²SCAN": 5.7, "HSE06": 5.5, "DD-PBE0": 5.5, "HISS": 4.2, "HSE06, relaxed": 5.6}, "range_in_decades": 1.5, "H's_rate_over_D's": 1.5}, "400 °C": {"prefactor_THz": 79.0, "log10_of_the_rate_per_second": {"r²SCAN": 7.4, "HSE06": 7.3, "DD-PBE0": 7.3, "HISS": 6.3, "HSE06, relaxed": 7.4}, "range_in_decades": 1.1, "H's_rate_over_D's": 1.4}}}]}], "note_on_the_runs": "A run of rough relaxations has up to four, with the time of all and the steps of the longest.", "run_times": ["rough r²SCAN relaxations of a search, in our DFT code, 7 runs (169 atoms): 356 to 652 s each on 4 vCPUs (AMD EPYC).", "rough r²SCAN bands, with their saddles and descents, in our DFT code, 47 runs (169 atoms): 75 to 1,380 s each on 8 vCPUs (AMD EPYC, Intel Xeon).", "r²SCAN saddle search and single point, in our DFT code, 5 runs (169 atoms): 213 to 549 s each on 8 vCPUs (AMD EPYC).", "single points in HSE06, DD-PBE0, HISS, with the search for lower states, in our DFT code, 8 runs (169 atoms): 39 to 64 s each on one H200.", "HSE06 saddle search and single point, in our DFT code, 4 runs (169 atoms): 27 to 43 s each on one H200.", "r²SCAN relaxation and single point, in our DFT code, 4 runs (169 atoms): 155 to 198 s each on 8 vCPUs (AMD EPYC).", "HSE06 relaxation and single point, in our DFT code, 4 runs (169 atoms): 22 to 23 s each on one H200.", "the whole cell's rough r²SCAN force constants, by finite differences, in our DFT code, 6 runs (169 atoms): 177 to 215 s each on one H200.", "rough r²SCAN relaxations of a search, in our DFT code, 3 runs (169 atoms): 80 to 302 s each on 8 vCPUs (AMD EPYC).", "the whole cell's rough r²SCAN force constants, by finite differences, in our DFT code (169 atoms): 202 s on one H100.", "single points in r²SCAN, HSE06, DD-PBE0, HISS, with the search for lower states, in our DFT code, 2 runs (169 atoms): 43 to 55 s each on one H100."]}